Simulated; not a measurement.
{"formula": "ZrZnPN", "space_group": "R-3m", "property": "spin–orbit splittings at the band edges", "method": {"name": "r²SCAN with spin–orbit coupling", "program": "dft", "known_error": "In our tests on 11 semiconductors with no atom heavier than tellurium, r²SCAN's split-off energies were typically 5% under the measured ones (in Carrier and Wei, arXiv:cond-mat/0403409), while its gaps are usually too narrow, and its spin splittings have had only one test against measurement (Sakano et al., arXiv:1205.3005)."}, "notes": ["The bands, and so the gap, were made self-consistent with spin–orbit coupling, with no atom moved.", "The crystal has an inversion, which with time reversal keeps every level twofold, so no band's spins are split.", "Coordinates of k are in the reciprocal axes of the conventional cell."], "caution": "The crystal's structure or ground state is in some doubt; see the notes after the results.", "structure": {"cell": {"a": 3.751, "c": 29.814}, "sites": [["Zr", "6c", 0, 0, 0.1243], ["Zn", "6c", 0, 0, 0.3044], ["P", "6c", 0, 0, 0.3906], ["N", "6c", 0, 0, 0.1954]], "relaxed_in": "r²SCAN", "starting_structure": "a calculated one from the Alexandria database"}, "values": {"r²SCAN_gap_without_the_coupling_eV": 0.19, "r²SCAN_gap_with_the_coupling_eV": 0.16, "valence_top_at": "zone-boundary point k = (0, 0, 1.5)", "conduction_bottom_at": "near k = (0.32, 0.32, 0.04)", "valence_spin_splitting_meV": 0, "valence_spin_splitting_coefficient_α_eV_Å": 0, "conduction_spin_splitting_meV": 0, "conduction_spin_splitting_coefficient_α_eV_Å": 0}, "ground_state": {"method": "r²SCAN", "program": "dft", "energy_above_hull_meV_per_atom": 25, "magnetic_order": "none"}, "notes_on_the_results": {"notes": ["Without the coupling, neither edge is a threefold level that lies clear of the other bands, so no split-off energy is given.", "The remaining notes are on the crystal's structure and ground state.", "In r²SCAN, a gap as narrow as this crystal's is often half the real one, or less."]}, "run_times": {"this_property": ["r²SCAN+SOC single point with band energies (8 atoms, 128 k-points, with a search for the band edges over many further k-points): 8 s on 16 vCPUs (Intel Xeon)."]}}